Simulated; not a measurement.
{"formula": "Ba2CaNi3F12", "space_group": "R-3m", "property": "magnetic ground state among collinear orders", "method": {"name": "r²SCAN+U (U = 2.4 eV on Ni)", "program": "dft", "known_error": "On oxides and halides with a U in our tests, it told rightly whether a magnet has a net moment or is an antiferromagnet in 158 of 184, missed measured ordered moments by 0.3 μB on average, and gave an order to 10 of 11 that really have none. Its competing phases and elements may have used any of our builds. Put on one zero, their energies agreed within 0.13 meV per atom in nine of ten, but about one magnetic run in fifty ended in another state."}, "notes": ["The moments are spins alone, and a site's is that within a sphere whose radius is about 0.4 of its atom's shortest bond.", "A label such as F1 counts that element's sites, in the structure's order.", "In our tests on five chlorides and bromides, the gap in r²SCAN with a U was up to 1.5 eV too narrow. We have tested no fluoride, whose gap may be several eV too narrow."], "caution": "Some of these results are doubtful; see the notes after them.", "values": {"magnetic_order": "ferrimagnetic", "kind_of_order_is_decided_in_this_method": false, "net_moment_μB_per_formula_unit": 2.0, "magnetisation_T": 0.093, "site_moments_μB": {"Ni": [1.74, -1.73], "F1": [0.06, 0.0], "F2": [0.03, -0.03]}, "list_of_orders": [{"order": "spins opposed in 2/3 of the Ni–Ni pairs at 3.61 Å, 1/3 at 5.97 Å and 2/3 at 6.25 Å", "energy_meV_per_magnetic_atom": -6.8}, {"order": "the ground state's order (spins opposed in 2/3 of the Ni–Ni pairs at 3.61 Å, 2/3 at 5.97 Å and 2/3 at 6.25 Å)", "energy_meV_per_magnetic_atom": -6.7}, {"order": "spins opposed in 2/3 of the Ni–Ni pairs at 3.61 Å, 1/3 at 5.97 Å and 1/3 at 6.25 Å", "energy_meV_per_magnetic_atom": -6.6}, {"order": "spins opposed in 2/3 of the Ni–Ni pairs at 3.61 Å, 2/3 at 5.97 Å and 1/3 at 6.25 Å", "energy_meV_per_magnetic_atom": -6.6}, {"order": "parallel spins", "energy_meV_per_magnetic_atom": 0}]}, "structure": {"cell": {"a": 7.212, "c": 16.777}, "sites": [["Ba", "6c", 0, 0, 0.3883], ["Ca", "3a", 0, 0, 0], ["Ni", "9d", 0.5, 0, 0.5], ["F", "18h", 0.1375, 0.8625, 0.1411], ["F", "18h", 0.1486, 0.8514, 0.7141]], "relaxed_in": "r²SCAN+U (U = 2.4 eV on Ni)", "starting_structure": "a calculated one from the Alexandria database"}, "ground_state": {"method": "r²SCAN+U", "program": "dft", "energy_above_hull_meV_per_atom": 92}, "notes_on_the_results": {"notes": ["By their coarse meshes of k-points, the list's energies can be several meV off.", "The magnetic order is undecided, since the lowest states are too close to rank with confidence. One of them has opposed spins and no net moment, and the values are for another. Spins are opposed in 2/3 of the Ni–Ni pairs at 3.61 Å.", "This is the lowest state found from eight collinear starts. The list's distances and energies, per Ni, are from rougher runs with fewer k-points, on the structure relaxed from parallel spins. With the full k-points, and relaxed only where that promised a gain, this state lies 6.8 meV per Ni below parallel spins. Relaxing this order promised next to no gain, so its structure is the one to which the parallel start relaxed. The list leaves out further states, from −3.5 up."]}}